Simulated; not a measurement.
{"formula": "Ge", "space_group": "P6_3/mmc", "property": "point defect", "of": {"defect": "B on Ge's site", "site": ["Ge", "4e", 0, 0, 0.0932]}, "method": {"name": "DD-RSH-CAM supercell at one k-point, with the atoms held where r²SCAN left them after a search in PBEsol, and corrected for its size", "program": "VASP 6.6.1, with our DFT code for the band gap and the permittivities, and pydefect 0.10.1 for the correction", "known_error": "Four deep acceptors' levels were 0.4 to 1.2 eV deeper than measured."}, "notes": ["Those differ slightly, which adds to the error of any difference between the runs, and can by itself fail a check.", "Charges from +1 to −1 were calculated, in a supercell of 56 atoms whose images lie 10.6 Å apart. There, at one mean-value k-point, away from Γ, VASP relaxed eight defect structures with PBEsol, and then, with r²SCAN, the best at each charge that the defect held. A relaxation stops, often at its first step in the second functional, once it is predicted to gain under 4 meV more in the first or 8 meV in the second, and that gain is counted. One that runs out of steps may have up to 50 meV left. The size correction (after Kumagai and Oba) uses a static permittivity of 14.6 to 15.7 by axis, from our DFT code's perturbation theory with r²SCAN. That functional gives this crystal a direct gap of only 0.27 eV, so the permittivity is a rough one, from a coarse k-mesh that avoids the points of high symmetry. Of two sites it is on the one that is lowest at a charge of −1, by 0.04 eV in PBEsol. Its other charges were started only there, and on another site its levels may differ.", "Only the nearest neighbours are listed, so longer bonds may be left out.", "A shallow level's depth isn't the hybrid's own, since the model takes its mass and permittivity from the study in r²SCAN."], "caution": "Some of these results are doubtful; see the notes after them.", "values": {"host_band_gap_eV": 0.51, "stable_charges": [0, -1], "transition_levels": [{"charges": "0/-1", "above_valence_band_eV": 0.02, "below_conduction_band_eV": 0.49, "kind": "shallow acceptor"}]}, "measured": ["Measured on Ge (diamond, Fd-3m): defect level above the valence band 0.011 eV (for B, acceptor).", "Measured on Ge (Fd-3m): defect level above the valence band 0.0104 eV (for B, 300 K, acceptor).", "Measured on Ge (Fd-3m): defect level above the valence band 0.0104 eV (for B, acceptor, Ge site).", "Measured on Ge (phase not stated): defect level above the valence band 0.0104 eV (for B, 50 to 300 K, acceptor, electrical measurements).", "Measured on Ge (diamond, Fd-3m): defect level above the valence band 0.0104 eV (for B, acceptor)."], "structure": {"cell": {"a": 4.004, "c": 13.144}, "sites": [["Ge", "4e", 0, 0, 0.0932], ["Ge", "4f", "1/3", "2/3", 0.1559]], "relaxed_in": "r²SCAN", "starting_structure": "a calculated one from the Materials Project"}, "ground_state": {"method": "r²SCAN", "program": "our DFT code", "energy_above_hull_meV_per_atom": 8, "magnetic_order": "none"}, "notes_on_the_results": {"notes": ["VASP then ran DD-RSH-CAM on two of the defect's structures and on the perfect cell, with the atoms held. Those are the states that were stable in r²SCAN or might become so, and the hybrid hasn't tested any other charge. The valence-band top is the perfect cell's highest level, moved by r²SCAN's step from its k-point to the true top, and the gap of 0.5 eV is DD-RSH-CAM's by our DFT code. DD-RSH-CAM's share of exact exchange falls from 100% at short range to 6% at long range, which is the inverse of the crystal's electronic permittivity, and is half way between at 0.4 Å.", "As the Fermi level rises through the gap, the defect's charge goes from 0 to −1. (0/−1) is shallow: no deeper state of its hole was found, and a hydrogen-like model with a calculated band mass of 0.36 free-electron masses binds it by roughly 0.022 eV. No positive state was found to be stable in the gap.", "Counting from the valence-band top, the study from r²SCAN's energies, in HSE06's gap of 0.6 eV, has (0/−1) shallow, about 0.022 eV from the valence-band top by a hydrogen-like model.", "At a charge of −1, it has 4 Ge at 2.12 to 2.16 Å, where Ge had 4 Ge at 2.45 Å.", "In DD-RSH-CAM some of the charge is in a band at a charge of 0, so that state is left out.", "These further numbers aren't settled. A state at a charge of 0 isn't counted, since some of the charge is in a band. If it is counted, then by DD-RSH-CAM's own states, at 0 and −1, (0/−1) lies 0.19 eV inside the valence band. The energy of so spread a hole depends on the cell. At its one k-point, the perfect crystal's highest filled level lies 0.47 eV below the valence-band top, and the hole gains up to 0.11 eV by exchange with itself.", "The remaining notes are on the crystal's structure and ground state.", "Another structure of this formula, a measured one (COD 9011999) in space group Fd-3m, lies 7 meV per atom below the crystal.", "In r²SCAN, a gap as narrow as this crystal's is often half the real one, or less."]}, "run_times": {"this_property": ["Our DFT code, r²SCAN DFPT permittivity and Born charges with their ground state (8 atoms, 243 k-points, 1,296-point k-mesh for the density and further k-points of its own for the field's response): 1.7 min on 16 vCPUs (AMD EPYC).", "Our DFT code, RPA@r²SCAN dielectric matrix at one q-point with its ground state (8 atoms, 4 k-points, 761 empty bands, 150 eV screening cutoff): 12 s on 16 vCPUs (AMD EPYC).", "Our DFT code, DD-RSH-CAM single point (8 atoms, 98 k-points): 32 s on 16 vCPUs (AMD EPYC).", "Our DFT code, DD-RSH-CAM's screened stand-in single point with band energies, 2 runs (8 atoms, 98 k-points): 44 s (bands at 1 k-point) and 75 s (bands at 3 k-points) on 16 vCPUs (AMD EPYC).", "Our DFT code, r²SCAN single point (8 atoms, 72 k-points): 5 s on 4 vCPUs (AMD EPYC).", "Our DFT code, HSE06 single point with band energies, 2 runs (8 atoms, 98 k-points): 35 s (bands at 1 k-point) and 49 s (bands at 3 k-points) on 16 vCPUs (AMD EPYC).", "Our DFT code, r²SCAN single point with band energies (8 atoms, 147 k-points, bands at 4 k-points): 6 s on 4 vCPUs (AMD EPYC).", "Our DFT code, r²SCAN DFPT permittivity and Born charges with their ground state (8 atoms, 72 k-points): 4.7 min on 4 vCPUs (AMD EPYC).", "Our DFT code, r²SCAN DFPT Γ-point phonons with their ground state (8 atoms, 72 k-points): 3.4 min on 16 vCPUs (AMD EPYC).", "pydefect, finite-size charge corrections, 8 runs: 2 to 3 s each on 4 vCPUs, summing to 21 s.", "Its runs, timed or not, include those on the perfect crystal, and the semilocal search for the defect's structures."]}}